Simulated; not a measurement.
{"formula": "Ba2SrMg", "space_group": "P4mm", "property": "orbital make-up of the electronic states", "method": {"name": "r²SCAN, with Löwdin's projections of the states", "program": "our DFT code", "known_error": "In our tests on 61 crystals, our DFT code and VASP agreed within 0.05 eV on a centre and 1 point on a share nine times in ten, but another choice of orbitals often changes a share by 10 to 60% of itself, and typically moves a centre by 0.1 eV, or by 0.3 for an early metal's d and 0.7 for a metal's p."}, "notes": ["Our DFT code projects the states on free atoms' orbitals, made orthogonal by Löwdin's method, and our own script averages over energy, so counts and shares are approximate."], "caution": "Some of these results are doubtful; see the notes after them.", "structure": {"cell": {"a": 4.358, "c": 11.042}, "sites": [["Ba", "1a", 0, 0, 0], ["Ba", "1b", 0.5, 0.5, 0.3252], ["Sr", "1a", 0, 0, 0.6299], ["Mg", "1b", 0.5, 0.5, 0.8028]], "relaxed_in": "r²SCAN", "starting_structure": "a calculated one from the Alexandria database"}, "values": {"filled_shells": null, "shares_at_the_fermi_level_percent": null}, "ground_state": {"method": "r²SCAN", "program": "our DFT code", "energy_above_hull_meV_per_atom": 32, "magnetic_order": "ferromagnetic", "kind_of_order_is_decided_in_this_method": false}, "notes_on_the_results": {"notes": ["A run for this analysis departs from the ground state's: a moment differs by 0.23 μB. So one of the two isn't converged, or they are in different states. For that reason its figures, which follow, don't count as the crystal's values. Filled states per atom, of the shells that this analysis covers, with their centre, and in brackets their mean energies around the 10% and the 90% mark: Ba 5p, 6.0 electrons at −14.68 eV (−14.96 to −14.42). Energies are from the Fermi level, and states are counted down to −17 eV. A shell may have gaps between its marks, and a little weight in a distant band can pull either one far out.", "A run for this analysis departs from the ground state's: a moment differs by 0.23 μB. So one of the two isn't converged, or they are in different states. For that reason its figures, which follow, don't count as the crystal's values. States at the Fermi level, per eV and per atom of each element: Ba 5d 0.974 and Sr 4d 0.763. So the states there are 55% Ba 5d, 21% Sr 4d and 24% in other orbitals. The d shells of Ba and Sr are wide enough to take in part of their neighbours' states, so their shares can be too high. All the states, of both spins, per eV and atom: 0.890 at the Fermi level. Below it they average 1.223 over 0.3 eV and 0.870 over 1.5 eV, and above it 1.335 and 1.449. Within 1.5 eV of the Fermi level, and averaged over about 0.1 eV, that density is highest (1.85) at +1.35 eV. It is lowest (0.49) at −1.20 eV.", "The remaining notes are on the crystal's structure and ground state.", "Another structure of this formula, one from Alexandria in space group P4/mmm, lies 6 meV per atom below the crystal.", "The magnetic order is undecided, since a rougher run with opposed spins, which are slight within the atomic spheres, ended near or below parallel spins and wasn't followed up. DFT often gives a metal weak moments that the real one lacks, so this one's may not be real."]}, "run_times": {"this_property": ["Our DFT code, r²SCAN single point with density of states, 8 runs (4 atoms, 1,350-point k-mesh for the density of states, spin-polarised): from 44 s (256 k-points) to 79 s (720 k-points) on 16 vCPUs (AMD EPYC), summing to 8.5 min.", "Of these, the runs added for the analysis of the shells (methods run: r²SCAN) used 67 vCPU-minutes.", "Of these, the runs added for the analysis of the Fermi level (methods run: r²SCAN) used 69 vCPU-minutes.", "A calculation may also rest on runs that weren't added for it."]}}